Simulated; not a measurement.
{"material": "amorphous SiO₂/largely crystalline HfO₂ with an oxide layer of 75% Ta and 25% Pr", "family": "dipole layers between amorphous silica and largely crystalline hafnia", "design": {"dopant": "Pr", "codopant": "Ta", "share": 75}, "added_cations_1e14_per_cm2": {"Pr": 1.81, "Ta": 5.44}, "method": "Learned potentials made this structure. NEP89 quenched the two films, and PET-MAD relaxed them, and then, with every mass set to 25 u, melted the middle of the stack at 5000 K, held it at 3200 K for 4.5 ps, cooled it to 1400 K in 9 ps and then to 100 K, and relaxed it. r²SCAN in our DFT code at 500 eV (PAW, Γ point, dipole correction) then relaxed it for up to 12 steps, towards 0.12 eV/Å. Atoms tagged 0 stayed where the potentials put them, and those tagged 2 moved as one body. The undoped stacks' and crystalline oxides' values were calculated beforehand in our DFT code, with the same PAW files. A threshold shift is the vacuum step of a blank, which is the same stack with a layer of HfO₂, less this stack's. The learned potential is poor for open 4f shells, so it melted La in place of Pr, and only the DFT relaxation tells the two apart. There Pr is trivalent, with its 4f electrons held in the core, so their levels are left out of the gap.", "check_against_measurements": "This method missed its check: for six elements, differences between mean shifts were 0.32 V off, where 0.25 was allowed and predicting no change gives 0.44. That supports a large change's direction, and not its size. The other quantities are unchecked. No measured shift was compared for Pr.", "limits": "There is no silicon channel, gate metal or fixed charge, and the layer was put at the interface by hand. The potentials have no explicit long-range electrostatics. PET-MAD's energies favour large dipoles more than r²SCAN's do, so it probably exaggerates differences between layers. The slab's free faces can set its gap. The melt's height is fixed by an assumed volume for each oxide, which the added thickness mostly repeats.", "note": "This is one small glass. Its step scatters from glass to glass by 0.6 to 1.2 V, depending on the layer, so only the mean of many is a prediction. A state's shares are as our DFT code divides it among the atoms, and another division would give other shares.", "caution": "Some of these results are doubtful; see the notes after them.", "zero_of_the_shifts": "The blank only adds HfO₂ to HfO₂, which should shift nothing, yet its vacuum step lies 0.26 ± 0.05 V from that of the stack with no layer, for an unknown cause. So the zero of these shifts is unsure by about that much, and those from the blank were mostly more negative than the measured ones. This layer's mean shift is negative from the blank and positive from the stack with no layer, so the calculation doesn't show which way it moves a threshold.", "threshold_shift_of_all_cells_V": {"mean": -0.26, "standard_error": 0.074, "cells": 127, "mean_from_the_stack_with_no_layer": 0.009}, "r2SCAN": {"vacuum_step_hafnia_less_silica_eV": -0.864, "slab_gap_eV": 4.037, "highest_filled_state_shares": {"Si": 0.0, "O": 0.95, "Hf": 0.05, "Pr": 0.0, "Ta": 0.0}, "lowest_empty_state_shares": {"Si": 0.0, "O": 0.36, "Hf": 0.15, "Pr": 0.01, "Ta": 0.47}, "threshold_shift_V": -0.532, "largest_force_left_eV_per_angstrom": 0.078, "dopants": {"Pr": {"effective_coordination_number": 5.87, "oxygen_bond_angstrom": 2.452, "share_of_its_oxygens_on_Si": 0.08, "share_of_its_oxygens_on_Hf": 0.75}, "Ta": {"effective_coordination_number": 4.85, "oxygen_bond_angstrom": 1.929, "share_of_its_oxygens_on_Si": 0.04, "share_of_its_oxygens_on_Hf": 0.77}}, "Si_O_Si_bridges": 46, "oxygens_on_one_Si": 4, "O_O_bonds": 0}, "structure_from_the_learned_potentials": {"cell_angstrom": [10.5, 10.5, 30.0], "elements": "Si O O Si O O O O O O O O O O Si O O O O Si O Si O Si O O O Si O O Si O Si Si O O O O O Si O O Si Si Si Si Si O O O O O O Si Si O O O Si Si Si Si O O O O O O Si Si O O O O Hf O O Hf Hf O O Hf O O O O O Hf Hf O O Hf Hf O O Hf O O O O O Hf O O O Hf Hf Hf O O Hf O O O Hf O O O O O O O O Hf O Hf Hf Hf Hf O O O O O O O O Hf Hf Hf Hf O O O O O O O Pr O Pr O O O O O O Ta Ta O O O O O Ta Ta O Ta Ta O", "tags": "10011111001101001000000010101101100110010001010000011001001111001111100122122122222111111222112121112121222112121222112211221121211122121222111111111111111111111111111111", "positions_angstrom": [[5.326, 5.073, 10.058], [6.033, 1.217, 6.471], [3.886, 8.082, 8.787], [2.889, 3.238, 11.226], [1.494, 0.55, 11.864], [10.447, 8.923, 11.539], [10.289, 0.463, 9.862], [6.766, 4.436, 10.475], [4.447, 2.524, 8.197], [1.002, 2.716, 5.434], [9.262, 6.449, 14.548], [7.564, 2.185, 11.391], [8.086, 0.843, 8.156], [1.715, 7.795, 10.068], [3.244, 1.565, 8.727], [6.092, 9.52, 8.003], [1.48, 4.0, 11.511], [9.304, 9.105, 8.205], [6.905, 5.936, 6.199], [1.547, 9.244, 6.038], [5.449, 5.414, 8.45], [9.769, 4.477, 8.666], [0.288, 3.91, 7.566], [2.596, 6.413, 6.161], [6.624, 0.025, 12.577], [10.462, 9.365, 5.758], [7.944, 10.152, 10.409], [6.982, 0.121, 7.173], [4.508, 5.904, 13.723], [3.173, 2.458, 12.637], [2.14, 1.703, 6.049], [9.212, 4.4, 11.766], [5.384, 6.635, 12.567], [4.805, 9.402, 8.974], [7.857, 9.764, 6.105], [8.935, 3.326, 9.436], [0.512, 6.391, 12.036], [8.753, 5.523, 7.976], [1.642, 5.239, 5.563], [2.704, 0.903, 12.889], [5.622, 3.816, 6.298], [9.032, 7.354, 6.142], [8.516, 5.862, 6.412], [7.854, 0.621, 11.726], [4.952, 2.414, 6.647], [0.048, 0.031, 11.432], [9.152, 8.893, 6.57], [4.192, 6.049, 6.141], [2.104, 0.169, 5.497], [2.278, 7.878, 5.456], [9.487, 4.816, 5.551], [2.718, 2.047, 10.144], [2.094, 8.273, 12.859], [5.515, 5.344, 6.814], [2.284, 7.912, 8.538], [5.232, 9.549, 10.519], [2.138, 6.531, 7.716], [2.01, 1.713, 7.685], [8.948, 10.384, 9.146], [1.148, 7.836, 11.61], [0.218, 4.997, 11.308], [8.09, 3.58, 10.799], [3.814, 0.082, 8.565], [1.738, 9.137, 7.641], [0.122, 5.308, 9.738], [9.348, 0.614, 12.373], [5.074, 6.395, 10.981], [4.008, 10.482, 12.65], [5.3, 9.686, 12.123], [0.465, 4.179, 5.976], [3.65, 2.209, 5.699], [6.894, 6.02, 12.731], [7.288, 10.086, 24.5], [2.04, 3.075, 24.517], [7.278, 8.309, 20.353], [2.04, 10.08, 24.505], [4.483, 6.572, 24.566], [2.23, 8.395, 20.372], [5.912, 3.075, 23.026], [9.727, 3.079, 24.563], [7.287, 3.082, 24.493], [0.667, 10.08, 23.033], [9.729, 6.582, 24.557], [9.639, 1.918, 17.433], [3.375, 10.344, 19.932], [7.454, 0.67, 16.096], [3.345, 3.137, 19.915], [3.634, 10.057, 17.855], [7.082, 4.803, 20.338], [2.039, 6.582, 24.516], [4.483, 3.07, 24.561], [0.669, 3.081, 23.042], [1.854, 4.83, 20.122], [7.666, 10.175, 18.874], [10.052, 4.83, 22.748], [1.723, 8.95, 14.744], [2.076, 8.328, 22.554], [6.712, 5.253, 15.486], [6.251, 10.047, 20.955], [3.396, 6.281, 20.277], [7.324, 8.329, 22.548], [10.118, 6.864, 19.314], [10.05, 8.331, 22.742], [0.962, 6.757, 20.92], [2.079, 4.832, 22.56], [8.582, 8.33, 24.13], [3.332, 1.322, 24.139], [7.152, 1.248, 20.357], [4.456, 6.371, 17.129], [7.326, 4.838, 22.544], [2.175, 1.332, 20.464], [4.482, 10.072, 24.564], [5.958, 6.639, 20.844], [9.729, 10.08, 24.556], [8.579, 1.33, 24.127], [7.322, 1.331, 22.542], [9.369, 9.267, 17.296], [2.256, 9.739, 16.545], [10.051, 1.333, 22.743], [4.796, 1.323, 22.742], [0.974, 10.116, 20.957], [1.318, 3.684, 18.175], [4.801, 4.826, 22.751], [3.331, 8.322, 24.139], [6.266, 3.008, 20.966], [4.571, 5.18, 15.613], [8.579, 4.83, 24.131], [9.962, 10.167, 19.071], [5.913, 10.076, 23.031], [0.903, 2.984, 20.891], [5.952, 1.729, 18.7], [0.882, 8.602, 18.94], [2.076, 1.335, 22.554], [4.799, 8.324, 22.748], [3.419, 1.628, 17.662], [7.289, 6.581, 24.51], [9.229, 8.634, 20.184], [0.67, 6.581, 23.039], [5.918, 6.576, 23.036], [3.334, 4.823, 24.144], [10.05, 2.941, 19.187], [9.138, 1.31, 20.173], [10.285, 4.879, 19.811], [2.626, 4.62, 15.864], [1.565, 6.095, 18.446], [2.12, 0.574, 14.355], [0.99, 1.103, 18.857], [7.634, 8.214, 15.817], [1.274, 2.016, 16.453], [5.454, 4.766, 19.024], [7.786, 2.925, 16.513], [1.162, 7.148, 15.687], [8.253, 3.453, 14.257], [10.318, 9.188, 14.759], [3.613, 8.228, 18.807], [5.309, 9.74, 16.938], [10.404, 4.155, 16.039], [7.927, 5.238, 14.094], [4.793, 6.705, 18.977], [5.094, 3.5, 16.664], [4.09, 4.133, 10.604], [8.243, 6.405, 19.941], [8.09, 3.607, 19.028], [6.296, 7.87, 18.632], [4.616, 2.927, 18.425], [1.096, 5.396, 16.702], [9.757, 6.528, 17.301], [9.519, 7.858, 15.883], [7.194, 9.663, 17.029], [5.354, 8.231, 12.817]]}, "structure_after_r2SCAN": {"cell_angstrom": [10.5, 10.5, 30.0], "elements": "Si O O Si O O O O O O O O O O Si O O O O Si O Si O Si O O O Si O O Si O Si Si O O O O O Si O O Si Si Si Si Si O O O O O O Si Si O O O Si Si Si Si O O O O O O Si Si O O O O Hf O O Hf Hf O O Hf O O O O O Hf Hf O O Hf Hf O O Hf O O O O O Hf O O O Hf Hf Hf O O Hf O O O Hf O O O O O O O O Hf O Hf Hf Hf Hf O O O O O O O O Hf Hf Hf Hf O O O O O O O Pr O Pr O O O O O O Ta Ta O O O O O Ta Ta O Ta Ta O", "tags": "10011111001101001000000010101101100110010001010000011001001111001111100122122122222111111222112121112121222112121222112211221121211122121222111111111111111111111111111111", "positions_angstrom": [[5.354, 5.09, 10.057], [6.033, 1.217, 6.471], [3.886, 8.082, 8.787], [2.918, 3.261, 11.214], [1.532, 0.587, 11.865], [10.531, 8.923, 11.596], [10.318, 0.44, 9.872], [6.77, 4.4, 10.465], [4.447, 2.524, 8.197], [1.002, 2.716, 5.434], [9.625, 6.298, 14.468], [7.623, 2.189, 11.4], [8.086, 0.843, 8.156], [1.698, 7.79, 10.038], [3.244, 1.565, 8.727], [6.092, 9.52, 8.003], [1.488, 3.983, 11.489], [9.304, 9.105, 8.205], [6.905, 5.936, 6.199], [1.547, 9.244, 6.038], [5.449, 5.414, 8.45], [9.769, 4.477, 8.666], [0.288, 3.91, 7.566], [2.596, 6.413, 6.161], [6.661, 0.049, 12.568], [10.462, 9.365, 5.758], [7.979, 10.159, 10.416], [6.982, 0.121, 7.173], [4.761, 5.859, 13.672], [3.238, 2.476, 12.611], [2.14, 1.703, 6.049], [9.228, 4.45, 11.742], [5.586, 6.661, 12.536], [4.805, 9.402, 8.974], [7.857, 9.764, 6.105], [8.957, 3.317, 9.436], [0.578, 6.392, 12.02], [8.753, 5.523, 7.976], [1.642, 5.239, 5.563], [2.769, 0.92, 12.861], [5.622, 3.816, 6.298], [9.032, 7.354, 6.142], [8.516, 5.862, 6.412], [7.904, 0.627, 11.734], [4.952, 2.414, 6.647], [0.098, 0.026, 11.45], [9.152, 8.893, 6.57], [4.192, 6.049, 6.141], [2.104, 0.169, 5.497], [2.278, 7.878, 5.456], [9.487, 4.816, 5.551], [2.75, 2.061, 10.144], [2.303, 8.225, 12.736], [5.515, 5.344, 6.814], [2.284, 7.912, 8.538], [5.276, 9.539, 10.502], [2.138, 6.531, 7.716], [2.01, 1.713, 7.685], [8.966, 10.389, 9.146], [1.226, 7.831, 11.6], [0.26, 5.013, 11.287], [8.111, 3.583, 10.791], [3.814, 0.082, 8.565], [1.738, 9.137, 7.641], [0.132, 5.315, 9.722], [9.391, 0.603, 12.383], [5.192, 6.423, 10.967], [4.058, 10.489, 12.597], [5.357, 9.692, 12.101], [0.465, 4.179, 5.976], [3.65, 2.209, 5.699], [7.134, 6.154, 12.642], [7.81, 9.99, 24.358], [2.562, 2.979, 24.376], [7.779, 8.218, 20.213], [2.562, 9.984, 24.364], [5.006, 6.476, 24.425], [2.73, 8.317, 20.228], [6.434, 2.979, 22.884], [10.25, 2.983, 24.422], [7.81, 2.986, 24.352], [1.189, 9.984, 22.892], [10.251, 6.486, 24.416], [10.123, 1.715, 17.364], [3.901, 10.282, 19.801], [7.989, 0.605, 15.961], [3.842, 3.068, 19.756], [4.16, 9.992, 17.726], [7.581, 4.714, 20.182], [2.562, 6.486, 24.374], [5.006, 2.974, 24.42], [1.192, 2.985, 22.901], [2.346, 4.749, 20.001], [8.186, 10.111, 18.749], [10.575, 4.734, 22.606], [2.128, 8.804, 14.684], [2.598, 8.232, 22.412], [7.05, 5.304, 15.326], [6.758, 9.955, 20.812], [3.884, 6.2, 20.137], [7.846, 8.233, 22.407], [10.609, 6.782, 19.19], [10.573, 8.235, 22.6], [1.464, 6.674, 20.776], [2.601, 4.736, 22.419], [9.104, 8.234, 23.989], [3.854, 1.226, 23.997], [7.662, 1.155, 20.219], [4.845, 6.252, 17.034], [7.848, 4.742, 22.403], [2.692, 1.25, 20.331], [5.005, 9.976, 24.422], [6.45, 6.545, 20.7], [10.251, 9.984, 24.415], [9.101, 1.234, 23.986], [7.845, 1.235, 22.4], [9.831, 9.08, 17.226], [2.791, 9.647, 16.407], [10.574, 1.237, 22.602], [5.318, 1.227, 22.6], [1.484, 10.034, 20.811], [1.769, 3.601, 18.043], [5.324, 4.73, 22.609], [3.854, 8.226, 23.998], [6.774, 2.92, 20.817], [4.964, 5.074, 15.526], [9.102, 4.734, 23.989], [10.459, 10.09, 18.951], [6.436, 9.98, 22.89], [1.414, 2.892, 20.747], [6.453, 1.624, 18.56], [1.384, 8.514, 18.804], [2.598, 1.239, 22.412], [5.322, 8.228, 22.607], [3.918, 1.559, 17.509], [7.811, 6.485, 24.368], [9.726, 8.551, 20.07], [1.192, 6.485, 22.897], [6.44, 6.48, 22.894], [3.857, 4.727, 24.002], [10.538, 2.85, 19.065], [9.648, 1.233, 20.072], [10.767, 4.79, 19.709], [3.022, 4.452, 15.752], [2.028, 5.994, 18.311], [2.26, 0.568, 14.337], [1.518, 1.002, 18.723], [8.089, 8.149, 15.685], [1.756, 1.85, 16.381], [5.963, 4.686, 18.877], [8.353, 2.855, 16.374], [1.591, 7.019, 15.582], [8.488, 3.432, 14.119], [10.738, 9.064, 14.699], [4.128, 8.172, 18.687], [5.825, 9.696, 16.812], [10.752, 3.97, 15.998], [8.22, 5.228, 13.907], [5.284, 6.629, 18.853], [5.615, 3.414, 16.529], [4.09, 4.191, 10.597], [8.731, 6.324, 19.789], [8.587, 3.522, 18.857], [6.785, 7.796, 18.488], [5.133, 2.838, 18.287], [1.494, 5.209, 16.622], [10.214, 6.364, 17.193], [9.948, 7.708, 15.791], [7.706, 9.606, 16.897], [5.438, 8.252, 12.818]]}, "notes_on_the_results": {"known_limit": "Where our DFT code holds a lanthanide's 4f shell in the core, it uses pslibrary's PAW files with an added f projector. That projector was set by agreement with VASP, so a repeat in VASP isn't wholly independent. "}, "run_times": ["melt and quench of 2 cells with the learned potential PET-MAD, 64 runs (170 atoms): 3,091 to 5,997 s each on 4 vCPUs (AMD EPYC, Intel Xeon).", "r²SCAN relaxation in our DFT code, 128 runs (170 atoms): 136 to 836 s each on 16 vCPUs (AMD EPYC, Intel Xeon).", "HSE06 single point in our DFT code, 4 runs (170 atoms): 491 to 578 s each on 16 vCPUs (AMD EPYC)."]}